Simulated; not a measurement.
{"material": "K₀.₅Na₀.₅Ta₀.₇₅Nb₀.₂₅O₃/LaAl₀.₇₅Sc₀.₂₅O₃ on K₀.₅Na₀.₅Ta₀.₇₅Nb₀.₂₅O₃(001)", "family": "junctions of perovskite oxides", "design": {"substrate": "K0.5Na0.5Ta0.75Nb0.25O3", "face": "001", "first": "K0.5Na0.5Ta0.75Nb0.25O3", "second": "LaAl0.75Sc0.25O3"}, "junction": "K₀.₅Na₀.₅Ta₀.₇₅Nb₀.₂₅O₃/LaAl₀.₇₅Sc₀.₂₅O₃ on K₀.₅Na₀.₅Ta₀.₇₅Nb₀.₂₅O₃(001)", "structure": "perovskite", "substrate": "K₀.₅Na₀.₅Ta₀.₇₅Nb₀.₂₅O₃", "face": "(001)", "method": {"program": "dft", "version": "0.2.0 for most permittivities and relaxations of superlattices", "settings": "PAW at 520 eV. Each layer is relaxed in r²SCAN as a strained bulk crystal. Its band edges are those of a dielectric-dependent hybrid, which is PBE0 with its share of exact exchange set once to the inverse of the layer's electronic permittivity in r²SCAN. r²SCAN adds the shifts from a finer k-mesh and from spin–orbit coupling. The potentials at the atoms of an r²SCAN superlattice line up the two layers, whose middles are held while the interfaces relax, and the barriers are the mean of its two interfaces'."}, "check_against_measurements": {"summary": "The barrier for holes was compared with five measured junctions (Schafranek et al., 2011; Treske et al., 2015; Baniecki et al., 2017; Kim et al., 2019; Hoffmann et al., 2026), which are too few for a verdict. Two of the five are photoemission values that their authors think 0.3 and 0.4 eV too small, and two more junctions were left out since laboratories disagree. Its mean error was 0.58 eV in a value, more than the measured values' mean size of 0.34 eV, and 0.43 eV in a change between two junctions, which beats predicting no change (0.73 eV) only through one of the five. Two barriers calculated as 1.1 eV were measured as 0.16 and 0.30 eV, and one calculated as −0.54 eV as 0.15 eV. HSE06, which hadn't been chosen beforehand, did better on the same five, with 0.37 eV in a value and 0.16 eV in a change. The barrier for electrons did worse than predicting no change, with a mean error of 1.2 eV on six junctions, whose values were derived from valence offsets and gaps, or from tunnelling fits that their authors call underestimates (Kim et al., 2017 and 2019; Cho et al., 2021). Alloys and the gaps are unchecked.", "properties": {"barrier for holes": {"bar": "missed, with too few cases, an error in a change of 0.43 eV, against a bar of 0.35 and 0.73 for predicting no change, and an error in a value of 0.58 eV, against a bar of 0.17", "least_change_taken_as_resolved": "0.75 eV"}}, "failed": {"barrier for electrons": "an error in a change of 0.83 eV, against a bar of 0.13 and 0.27 for predicting no change"}}, "warnings": "An alloy is one small ordered cell, the interfaces are undoped, and the atoms don't vibrate. Whether a layer could be grown, or would relax its strain, separate or take another structure, is untested. Each bulk layer keeps a centre of inversion, so a ferroelectric is calculated unpolarised. The superlattice's free planes can polarise. In five junctions with a titanate, barring their moves in the plane changed the r²SCAN line-up by up to 0.05 eV. Relaxed in the DFT code's r²SCAN, eleven alloys' lattice constants lay from 0.1% below to 0.8% above the interpolated ones, so an alloy's strains can be out by that much. Two B cations in equal amounts are in rock-salt order, whose gap may be far from a random alloy's. The layers share an AO plane at one interface and a BO₂ plane at the other, and the barriers are the mean of the two. Those planes leave no charge even where the cations' valences differ, so any electron gas is left out.", "definitions": "The barrier for electrons is the second layer's conduction edge less the first's, and that for holes is the first's valence edge less the second's. Of the four methods, the last is the result, and the only one that the check against measurements speaks of. The substrate only sets the lattice in the plane. Strain is positive under tension, against a lattice that in an alloy is interpolated linearly between calculated ones.", "barriers_from_the_first_layer_into_the_second_eV": {"r²SCAN": {"electrons": 2.383, "holes": -0.297}, "HSE06": {"electrons": 2.426, "holes": -0.247}, "dielectric-dependent hybrid": {"electrons": 2.482, "holes": -0.117}, "that hybrid with spin–orbit coupling": {"electrons": 2.534, "holes": -0.121}}, "calculated_alignment": "staggered (type II)", "layers": [{"material": "K₀.₅Na₀.₅Ta₀.₇₅Nb₀.₂₅O₃", "is_an_ordered_model_of_an_alloy": true, "strains_along_the_cell_vectors_in_the_plane_percent": [0.0, 0.0], "principal_strains_in_the_plane_percent": [0.0, 0.0], "strain_along_the_growth_percent": 1.02, "mean_bonds_A": {"Ta–O": 1.976, "Nb–O": 1.978}, "mean_B_O_B_angles_degrees": {"in the plane": 175.4, "across the plane": 176.1}, "electronic_permittivity_r2scan": 4.96, "share_of_exact_exchange": 0.202, "orbitals_of_the_edges_r2scan": {"valence": {"O 2p": 0.999}, "conduction": {"O 2p": 0.005, "Ta 5d": 0.435, "Nb 4d": 0.558}}, "gap_eV": {"r²SCAN": 2.417, "HSE06": 3.346, "dielectric-dependent hybrid": 3.676, "that hybrid with spin–orbit coupling": 3.631}, "structure_before_relaxing_A": {"symbols": ["O", "O", "O", "O", "O", "O", "O", "O", "O", "O", "O", "O", "Ta", "Ta", "Ta", "Nb", "K", "Na", "K", "Na"], "cell": [[5.568, 0.0, 0.0], [0.0, 5.568, 0.0], [0.0, 0.0, 7.874]], "positions": [[1.2528, 1.5312, -0.196859], [4.0368, 1.2528, 0.196859], [1.5312, 4.3152, -0.196859], [4.3152, 4.0368, 0.196859], [0.278388, 0.0, 1.9685], [2.505612, 2.784, 1.9685], [1.2528, 1.5312, 4.133859], [4.0368, 1.2528, 3.740141], [1.5312, 4.3152, 4.133859], [4.3152, 4.0368, 3.740141], [-0.278388, 0.0, 5.9055], [3.062388, 2.784, 5.9055], [0.0, 0.0, 0.0], [2.784, 2.784, 0.0], [0.0, 0.0, 3.937], [2.784, 2.784, 3.937], [2.784, 0.0, 1.9685], [0.0, 2.784, 1.9685], [2.784, 0.0, 5.9055], [0.0, 2.784, 5.9055]]}, "structure_after_relaxing_A": {"symbols": ["O", "O", "O", "O", "O", "O", "O", "O", "O", "O", "O", "O", "Ta", "Ta", "Ta", "Nb", "K", "Na", "K", "Na"], "cell": [[5.568, 0.0, 0.0], [0.0, 5.568, 0.0], [0.00011, -9.2e-05, 7.954132]], "positions": [[1.341814, 1.44179, 7.886588], [4.149955, 1.365499, 6.5e-05], [1.418154, 4.202409, 7.954066], [4.226296, 4.126118, 0.067544], [0.03856, 0.056071, 1.989226], [2.727719, 2.745463, 1.987088], [1.321942, 1.460978, 4.045224], [4.131953, 1.347458, 3.977086], [1.436157, 4.22045, 3.977046], [4.246168, 4.10693, 3.908908], [5.529549, -0.056163, 5.964905], [2.84039, 2.822445, 5.967044], [0.0, -0.0, 0.0], [2.784, 2.784, 0.0], [5.5e-05, -4.6e-05, 3.977066], [2.784055, 2.783954, 3.977066], [2.789136, -0.005136, 1.990189], [0.008975, 2.775063, 1.994158], [2.778974, 0.005044, 5.963943], [-0.008865, 2.792845, 5.959974]]}}, {"material": "LaAl₀.₇₅Sc₀.₂₅O₃", "is_an_ordered_model_of_an_alloy": true, "strains_along_the_cell_vectors_in_the_plane_percent": [2.07, 2.07], "principal_strains_in_the_plane_percent": [2.07, 2.07], "strain_along_the_growth_percent": -1.27, "mean_bonds_A": {"Al–O": 1.938, "Sc–O": 2.071}, "mean_B_O_B_angles_degrees": {"in the plane": 162.9, "across the plane": 161.2}, "electronic_permittivity_r2scan": 4.47, "share_of_exact_exchange": 0.224, "orbitals_of_the_edges_r2scan": {"valence": {"O 2p": 0.934, "La 5p": 0.008, "La 5d": 0.041, "La 4f": 0.011}, "conduction": {"O 2s": 0.038, "O 2p": 0.054, "Sc 3d": 0.005, "La 5d": 0.679, "La 4f": 0.222}}, "gap_eV": {"r²SCAN": 4.503, "HSE06": 5.525, "dielectric-dependent hybrid": 6.041, "that hybrid with spin–orbit coupling": 6.044}, "structure_before_relaxing_A": {"symbols": ["O", "O", "O", "O", "O", "O", "O", "O", "O", "O", "O", "O", "Al", "Al", "Al", "Sc", "La", "La", "La", "La"], "cell": [[5.568, 0.0, 0.0], [0.0, 5.568, 0.0], [0.0, 0.0, 7.620672]], "positions": [[1.2528, 1.5312, -0.190505], [4.0368, 1.2528, 0.190505], [1.5312, 4.3152, -0.190505], [4.3152, 4.0368, 0.190505], [0.278417, 0.0, 1.905168], [2.505583, 2.784, 1.905168], [1.2528, 1.5312, 4.000841], [4.0368, 1.2528, 3.61983], [1.5312, 4.3152, 4.000841], [4.3152, 4.0368, 3.61983], [-0.278417, 0.0, 5.715504], [3.062417, 2.784, 5.715504], [0.0, 0.0, 0.0], [2.784, 2.784, 0.0], [0.0, 0.0, 3.810336], [2.784, 2.784, 3.810336], [2.784, 0.0, 1.905168], [0.0, 2.784, 1.905168], [2.784, 0.0, 5.715504], [0.0, 2.784, 5.715504]]}, "structure_after_relaxing_A": {"symbols": ["O", "O", "O", "O", "O", "O", "O", "O", "O", "O", "O", "O", "Al", "Al", "Al", "Sc", "La", "La", "La", "La"], "cell": [[5.568, 0.0, 0.0], [0.0, 5.568, 0.0], [0.011343, 0.049542, 7.617024]], "positions": [[1.437709, 1.395432, 7.383566], [4.222587, 1.424654, 0.196368], [1.356756, 4.192888, 7.420656], [4.141634, 4.22211, 0.233458], [0.317349, 0.067632, 1.877325], [2.477566, 2.779208, 1.798786], [1.118625, 1.574418, 4.02644], [4.031256, 1.139995, 3.607477], [1.548087, 4.477547, 4.009547], [4.460718, 4.043125, 3.590584], [5.261994, -0.018089, 5.7397], [3.101777, 2.838335, 5.818238], [0.0, -0.0, 0.0], [2.784, 2.784, -0.0], [0.005671, 0.024771, 3.808512], [2.789671, 2.808771, 3.808512], [2.780356, -0.021244, 1.856092], [0.007401, 2.733658, 1.856477], [2.798987, 0.070786, 5.760932], [0.003942, 2.883884, 5.760547]]}}], "superlattice": {"thicknesses_A": {"K₀.₅Na₀.₅Ta₀.₇₅Nb₀.₂₅O₃": 21.9, "LaAl₀.₇₅Sc₀.₂₅O₃": 24.8}, "atoms_held": [1, 3, 6, 8, 11, 14, 17, 20, 23, 26, 29, 31, 34, 36, 39, 42, 45, 48, 51, 53, 56, 59, 63, 66, 70, 73, 76, 79, 82, 85, 89, 92, 95, 98, 102, 105, 108, 111, 115, 118], "structure_before_relaxing_A": {"symbols": ["O", "O", "O", "O", "O", "O", "O", "O", "O", "O", "O", "O", "O", "O", "O", "O", "O", "O", "O", "O", "O", "O", "O", "O", "O", "O", "O", "O", "O", "O", "O", "O", "O", "Ta", "Ta", "Ta", "Ta", "Ta", "Ta", "Ta", "Ta", "Nb", "Nb", "Nb", "K", "K", "K", "Na", "Na", "Na", "K", "K", "Na", "Na", "Na", "O", "O", "O", "O", "O", "O", "O", "O", "O", "O", "O", "O", "O", "O", "O", "O", "O", "O", "O", "O", "O", "O", "O", "O", "O", "O", "O", "O", "O", "O", "O", "O", "O", "O", "O", "O", "O", "O", "O", "Al", "Al", "Al", "Al", "Al", "Al", "Al", "Al", "Al", "Al", "Sc", "Sc", "Sc", "La", "La", "La", "La", "La", "La", "La", "La", "La", "La", "La", "La", "La"], "cell": [[5.568, 0.0, 0.0], [0.0, 5.568, 0.0], [0.037167, 0.160758, 46.629191]], "positions": [[1.378871, 1.60264, 46.561647], [1.341814, 1.44179, 7.886588], [1.341924, 1.441698, 15.84072], [4.150065, 1.365407, 7.954197], [4.150175, 1.365315, 15.908329], [1.455211, 4.36326, 46.629125], [1.418154, 4.202409, 7.954066], [1.418264, 4.202317, 15.908198], [4.226406, 4.126026, 8.021676], [4.226516, 4.125934, 15.975808], [0.03856, 0.056071, 1.989226], [0.03867, 0.055979, 9.943358], [0.03878, 5.623887, 17.89749], [2.727719, 2.745463, 1.987088], [2.727829, 2.745371, 9.94122], [2.727939, 2.745279, 17.895352], [1.321942, 1.460978, 4.045224], [1.322052, 1.460886, 11.999356], [1.322162, 1.460794, 19.953488], [4.131953, 1.347458, 3.977086], [4.132063, 1.347366, 11.931218], [4.132173, 1.347274, 19.88535], [1.436157, 4.22045, 3.977046], [1.436267, 4.220358, 11.931178], [1.436377, 4.220266, 19.88531], [4.246168, 4.10693, 3.908908], [4.246278, 4.106838, 11.86304], [4.246388, 4.106746, 19.817172], [5.529549, 5.511837, 5.964905], [5.529659, 5.511745, 13.919037], [2.84039, 2.822445, 5.967044], [2.8405, 2.822353, 13.921176], [2.84061, 2.822261, 21.875308], [0.0, -0.0, 0.0], [5.56811, 5.567908, 7.954132], [5.56822, 5.567816, 15.908264], [2.78411, 2.783908, 7.954132], [2.78422, 2.783816, 15.908264], [5.568055, 5.567954, 3.977066], [5.568165, 5.567862, 11.931198], [5.568275, 5.56777, 19.88533], [2.784055, 2.783954, 3.977066], [2.784165, 2.783862, 11.931198], [2.784275, 2.78377, 19.88533], [2.789136, 5.562864, 1.990189], [2.789246, 5.562772, 9.944321], [2.789356, 5.56268, 17.898453], [0.008975, 2.775063, 1.994158], [0.009085, 2.774971, 9.94829], [5.577195, 2.774879, 17.902422], [2.778974, 5.573044, 5.963943], [2.779084, 5.572952, 13.918075], [5.559135, 2.792845, 5.959974], [5.559245, 2.792753, 13.914106], [5.559355, 2.792661, 21.868238], [1.429504, 1.358022, 23.544661], [1.440847, 1.407564, 31.161685], [1.45219, 1.457106, 38.778709], [4.225725, 1.436786, 23.974487], [4.237068, 1.486328, 31.591511], [4.248411, 1.53587, 39.208535], [4.222587, 1.424654, 0.196368], [1.348551, 4.155478, 23.581751], [1.359894, 4.20502, 31.198775], [1.371237, 4.254562, 38.815799], [4.144772, 4.234242, 24.011577], [4.156115, 4.283784, 31.628601], [4.167458, 4.333326, 39.245625], [4.141634, 4.22211, 0.233458], [0.320487, 5.647764, 25.655444], [0.33183, 0.129306, 33.272468], [0.343173, 0.178848, 40.889492], [2.480704, 2.79134, 25.576905], [2.492047, 2.840882, 33.193929], [2.50339, 2.890424, 40.810953], [1.121763, 1.58655, 27.804559], [1.133106, 1.636092, 35.421583], [1.144449, 1.685634, 43.038607], [4.034394, 1.152127, 27.385596], [4.045737, 1.201669, 35.00262], [4.05708, 1.251211, 42.619644], [1.551225, 4.489679, 27.787666], [1.562568, 4.539221, 35.40469], [1.573911, 4.588763, 43.021714], [4.463856, 4.055257, 27.368703], [4.475199, 4.104799, 34.985727], [4.486542, 4.154341, 42.602751], [5.253789, 5.512501, 21.900795], [5.265132, 5.562043, 29.517819], [5.276475, 5.611585, 37.134843], [5.287818, 5.661127, 44.751867], [3.104915, 2.850467, 29.596357], [3.116258, 2.900009, 37.213381], [3.127601, 2.949551, 44.830405], [5.571138, 5.580132, 23.778119], [5.582481, 5.629674, 31.395143], [5.593824, 5.679216, 39.012167], [2.787138, 2.796132, 23.778119], [2.798481, 2.845674, 31.395143], [2.809824, 2.895216, 39.012167], [2.784, 2.784, -0.0], [5.576809, 5.604903, 27.586631], [5.588152, 5.654445, 35.203655], [5.599495, 5.703987, 42.820679], [2.792809, 2.820903, 27.586631], [2.804152, 2.870445, 35.203655], [2.815495, 2.919987, 42.820679], [2.783494, 5.558888, 25.634211], [2.794837, 5.60843, 33.251235], [2.80618, 5.657972, 40.868259], [5.578539, 2.74579, 25.634596], [5.589882, 2.795332, 33.25162], [0.033225, 2.844874, 40.868644], [2.790782, 5.601376, 21.922027], [2.802125, 5.650918, 29.539051], [2.813468, 0.13246, 37.156075], [2.824811, 0.182002, 44.773099], [5.57508, 2.896016, 29.538666], [5.586423, 2.945558, 37.15569], [5.597766, 2.9951, 44.772714]]}, "structure_after_relaxing_A": {"symbols": ["O", "O", "O", "O", "O", "O", "O", "O", "O", "O", "O", "O", "O", "O", "O", "O", "O", "O", "O", "O", "O", "O", "O", "O", "O", "O", "O", "O", "O", "O", "O", "O", "O", "Ta", "Ta", "Ta", "Ta", "Ta", "Ta", "Ta", "Ta", "Nb", "Nb", "Nb", "K", "K", "K", "Na", "Na", "Na", "K", "K", "Na", "Na", "Na", "O", "O", "O", "O", "O", "O", "O", "O", "O", "O", "O", "O", "O", "O", "O", "O", "O", "O", "O", "O", "O", "O", "O", "O", "O", "O", "O", "O", "O", "O", "O", "O", "O", "O", "O", "O", "O", "O", "O", "Al", "Al", "Al", "Al", "Al", "Al", "Al", "Al", "Al", "Al", "Sc", "Sc", "Sc", "La", "La", "La", "La", "La", "La", "La", "La", "La", "La", "La", "La", "La"], "cell": [[5.568, 0.0, 0.0], [0.0, 5.568, 0.0], [0.037167, 0.160758, 46.629191]], "positions": [[1.483811, 1.527413, 46.421209], [1.341814, 1.44179, 7.886588], [1.335349, 1.449816, 15.814203], [4.150065, 1.365407, 7.954197], [4.148865, 1.373998, 15.926743], [1.432896, 4.306186, 46.457109], [1.418154, 4.202409, 7.954066], [1.410813, 4.203719, 15.912836], [4.226406, 4.126026, 8.021676], [4.219484, 4.133757, 16.007198], [0.125013, 0.037749, 2.01975], [0.03867, 0.055979, 9.943358], [0.07932, 5.675176, 17.91116], [2.660542, 2.760181, 1.973819], [2.727829, 2.745371, 9.94122], [2.64625, 2.728646, 17.910646], [1.32732, 1.450556, 4.072877], [1.322052, 1.460886, 11.999356], [1.245122, 1.533145, 20.083541], [4.155758, 1.352626, 3.936849], [4.132063, 1.347366, 11.931218], [3.956865, 1.136412, 19.930274], [1.452754, 4.240982, 4.015667], [1.436267, 4.220358, 11.931178], [1.624669, 4.374517, 20.01547], [4.268663, 4.099723, 3.88361], [4.246278, 4.106838, 11.86304], [4.417222, 3.939711, 19.696794], [5.510454, 5.51026, 5.977545], [5.529659, 5.511745, 13.919037], [2.868047, 2.816473, 5.97298], [2.8405, 2.822353, 13.921176], [2.995178, 2.869661, 21.83709], [-0.016042, 0.004919, 0.126852], [5.56811, 5.567908, 7.954132], [5.58089, 5.568938, 15.912398], [2.78411, 2.783908, 7.954132], [2.790856, 2.779122, 15.908751], [5.517994, 5.559355, 4.036556], [5.568165, 5.567862, 11.931198], [5.60768, 5.594419, 19.922097], [2.711805, 2.78484, 3.901043], [2.784165, 2.783862, 11.931198], [2.870532, 2.809747, 19.906124], [2.782197, 5.566485, 1.997798], [2.789246, 5.562772, 9.944321], [2.805777, 5.552175, 17.872315], [-0.092101, 2.761487, 2.087056], [0.009085, 2.774971, 9.94829], [5.651665, 2.771056, 17.822606], [2.765333, 5.576621, 5.96951], [2.779084, 5.572952, 13.918075], [5.4879, 2.786244, 5.978913], [5.559245, 2.792753, 13.914106], [5.599182, 2.819478, 22.059152], [1.464583, 1.335701, 23.541703], [1.440847, 1.407564, 31.161685], [1.460182, 1.450283, 38.789735], [4.185429, 1.39521, 23.845162], [4.237068, 1.486328, 31.591511], [4.259195, 1.545735, 39.204602], [4.237356, 1.45484, 0.068027], [1.401074, 4.192895, 23.650335], [1.359894, 4.20502, 31.198775], [1.365388, 4.248683, 38.829462], [4.128757, 4.251172, 23.939305], [4.156115, 4.283784, 31.628601], [4.161208, 4.342924, 39.24424], [4.16116, 4.190271, 0.099711], [0.266872, 5.698203, 25.631645], [0.33183, 0.129306, 33.272468], [0.326587, 0.178682, 40.885112], [2.533098, 2.741972, 25.546931], [2.492047, 2.840882, 33.193929], [2.52113, 2.885121, 40.814499], [1.110008, 1.597979, 27.778247], [1.133106, 1.636092, 35.421583], [1.125623, 1.708765, 43.017228], [4.009188, 1.124897, 27.420742], [4.045737, 1.201669, 35.00262], [4.042407, 1.228173, 42.647156], [1.569867, 4.508774, 27.737296], [1.562568, 4.539221, 35.40469], [1.61218, 4.622437, 42.988745], [4.491097, 4.030271, 27.329484], [4.475199, 4.104799, 34.985727], [4.517835, 4.132993, 42.628216], [5.385449, 5.461125, 21.841301], [5.276743, 5.543841, 29.509669], [5.276475, 5.611585, 37.134843], [5.363243, 5.661212, 44.703645], [3.098169, 2.864328, 29.5863], [3.116258, 2.900009, 37.213381], [3.071538, 2.945812, 44.844367], [5.59995, 5.564323, 23.763539], [5.582481, 5.629674, 31.395143], [5.591242, 5.681858, 39.005898], [2.773604, 2.79886, 23.72564], [2.798481, 2.845674, 31.395143], [2.816174, 2.896997, 39.01238], [2.807848, 2.792362, 0.097727], [5.569785, 5.607707, 27.56738], [5.588152, 5.654445, 35.203655], [5.614357, 5.704173, 42.780403], [2.799511, 2.817459, 27.561408], [2.804152, 2.870445, 35.203655], [2.818327, 2.92203, 42.832592], [2.776556, 5.566933, 25.642043], [2.794837, 5.60843, 33.251235], [2.806334, 5.666053, 40.859838], [5.583622, 2.74288, 25.524781], [5.589882, 2.795332, 33.25162], [0.044893, 2.853277, 40.86114], [2.818245, 5.587112, 22.092828], [2.800133, 5.65132, 29.528753], [2.813468, 0.13246, 37.156075], [2.831395, 0.182406, 44.765372], [5.575769, 2.899578, 29.50934], [5.586423, 2.945558, 37.15569], [5.586287, 2.983735, 44.789116]]}}, "run_times": ["r²SCAN relaxation of a strained layer in the DFT code, 4 runs (20 atoms): 44 to 118 s each on 16 vCPUs (AMD EPYC).", "r²SCAN bands and permittivity of a strained layer in the DFT code, 2 runs (20 atoms): 68 to 122 s each on 16 vCPUs (AMD EPYC).", "r²SCAN, HSE06, dielectric-dependent hybrid and spin–orbit levels of a strained layer in the DFT code, 2 runs (20 atoms): 209 to 211 s each on 16 vCPUs (AMD EPYC).", "r²SCAN relaxation of the superlattice (120 atoms): 317 s on 16 vCPUs (AMD EPYC)."]}